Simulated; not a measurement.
{"title": "Surface group's replacement, on hydroxylated wurtzite ZnO(0001), with 5.6 bridging OH per nm²: NH₃ replaces a surface OH with NH₂, releasing H₂O", "sort": "surface group's replacement", "process": "Steps of this sort occur in a surface's treatment before or during atomic layer deposition. These molecules and this surface are one of many combinations that were calculated for comparison, and need not be a working process.", "equation": "OH* + NH₃ → NH₂* + H₂O", "notation": "A star marks what is bound to the surface.", "surface": "hydroxylated wurtzite ZnO(0001), with 5.6 bridging OH per nm²", "molecules": ["NH₃, ammonia", "H₂O, water"], "series": [{"series": "on several surfaces: NH₃ replaces a surface OH with NH₂, releasing H₂O", "what_changes": "the surface", "here": "hydroxylated wurtzite ZnO(0001), with 5.6 bridging OH per nm²"}, {"series": "on hydroxylated wurtzite ZnO(0001), with 5.6 bridging OH per nm²: HY replaces a surface OH with Y, releasing H₂O", "what_changes": "the molecule HY", "here": "NH₃"}], "method": {"slab": "The slab was cut from the bulk crystal, with 4 bilayers, of which the lowest 2 are held. It has one OH for every two top Zn, at places that were sought with the learned potential PET-MAD and ranked in r²SCAN+rVV10. Its back has H on half of the O, which fills its bands. The cell has r²SCAN+rVV10's own lattice constants. The slab is undoped, so the field of the crystal's spontaneous polarisation isn't screened by carriers. For this record DFT relaxed all but the 54 held atoms of the slab's 114 (Zn₄₈H₁₂O₅₄), in a periodic cell of 11.17 by 11.17 Å at 120° (1.08 nm²) that is 25 Å high.", "dft": "Plane-wave PAW DFT in our DFT code, with a cutoff of 540 eV (around which the plane waves fade out), the Γ point alone, Gaussian smearing of 0.01 eV and a dipole correction. Each gas is one molecule in a box, at the same cutoff. Structures were converged on r²SCAN+rVV10's own forces, to 0.03 eV/Å unless a doubt says otherwise, by our optimiser, in which a learned potential only chooses the next point. Each energy is then a single point with a search for lower electronic states, magnetic ones included. The values in HSE06-D3(BJ), rev-vdW-DF2, RPBE and ωB97M-V are such single points on r²SCAN+rVV10's structures, and not those methods' own minima or saddles. RPBE has no dispersion term, so can put a state that dispersion binds, as it does a large adsorbed molecule, far too high.", "search": "Paths were searched with the potential PET-MAD (PET-MAD-S 1.6, learned from r²SCAN without spin), with D3(BJ) added. From 6 choices of reacting atoms it relaxed 193 poses with the bonds half made, tried to climb from 8 of them to saddles, and drove the bonds from 20 other starts, and found 10 paths, repeats included. The choices were of these sorts: in place of an OH bonded to three Zn, with the molecule's hydrogen going straight to the OH; in place of an OH bonded to three Zn, with the molecule's proton passed on by an OH bonded to three Zn. A second learned potential made 131 further searches for saddles and relaxed 200 poses of the adsorbed gas. The path that is given began as the second potential's proposal. 6 of the lowest paths were then tried in DFT. The record gives one that runs downhill from the gas if there is one, and otherwise the lowest, preferring those without side reactions. Each saddle has a negative curvature in DFT, and was followed down on both sides. A lower path, or another reaction altogether, may exist. Any barrier between the gas and the path's start wasn't searched for in DFT.", "zero_point_terms": "They are harmonic, from the vibrations of 19 atoms at and around the reacting bonds, with all the others held. Each is for r²SCAN+rVV10's own states, and needn't suit a method whose value is between others.", "warnings": "The optimiser's points go through the program's interface for dynamics, which can warn of a trajectory's energy whenever the search jumps to an unrelated structure. A real change of electronic state at a given structure shows against its single point, and is then listed as a doubt."}, "known_errors": ["This sort of step hasn't been checked against measurements. Where 17 of our saddles' energies from the gas were set against experiments, mostly for small molecules on silicon and metals, r²SCAN+rVV10 was off by 0.38 eV on average (70% of their mean size), and too low in 16. On the same structures the error was 0.30 eV (55%) in rev-vdW-DF2, 0.28 eV (51%) in RPBE.", "In 97 random steps of this kind, searched with one potential, a second search with twice the tries found a path more than 0.1 eV lower, or one with no barrier, in 16, where barriers averaged 0.9 eV. Three slower ones hadn't ended, and neither search can find a mechanism that wasn't among its routes.", "On our structures, mostly of non-metals, VASP's single points repeated 133 of r²SCAN+rVV10's barriers to 0.008 eV on average (1% of their mean size), and 159 reaction energies to 0.012 eV (1%). A finer k-mesh moved such values by under 0.01 eV on average (under 1%), and by 0.17 eV at most.", "Energies are electronic ones, extrapolated to no smearing, with no zero-point, thermal or entropy terms and no spin–orbit coupling. They hold for this slab and coverage, and the slab's size wasn't varied for this case."], "doubts": ["Some of these results are doubtful; see the notes after them."], "reacting_bonds": {"site_and_mechanism": "in place of an OH bonded to three Zn, with the molecule's hydrogen going straight to the OH", "bonds_to_form": ["H116–O106", "Zn102–N115"], "bonds_to_break": ["N115–H116"], "bonds_free_to_break_or_stay": ["Zn92–O106", "Zn94–O106", "Zn102–O106"]}, "outcome": "One saddle was found on the path. The path's largest rise is from the adsorbed complex to the products apart.", "values": [{"quantity": "barrier"}, {"quantity": "saddle's energy from the gas"}, {"quantity": "reverse barrier"}, {"quantity": "largest rise"}, {"quantity": "adsorption energy", "definition": "The energy of the adsorbed complex less that of the reactants apart. It's negative where the gas binds, before it reacts. Only places near the reacting sites were searched.", "eV": {"r²SCAN+rVV10": -1.12, "HSE06-D3(BJ)": -1.18, "rev-vdW-DF2": -1.06, "RPBE": -0.7, "ωB97M-V": -1.03}, "agreement": "The slab's 4 methods with dispersion agree on the sign, and span 0.15 eV, or 13% of r²SCAN+rVV10's value. RPBE, without dispersion, has the same sign as r²SCAN+rVV10.", "zero_point_term_to_add_eV": {"r²SCAN+rVV10": 0.11}}, {"quantity": "reaction energy"}, {"quantity": "reaction energy before anything leaves"}, {"quantity": "desorption energy of what leaves"}], "notes": ["A separate search over sites and conformers found no product of this equation alone that lies more than 0.05 eV below this path's."], "states": {"about": "All of these are r²SCAN+rVV10's, unless a key names another method. An atom's number is its place in the cell, and a bonded neighbour is any atom within about 1.3 times the sum of the covalent radii, which at a saddle can be a mere contact. Energies count from the surface before the step, with any arriving gas far away. An imaginary wavenumber is from DFT's curvature along a direction that the optimiser's model gave, so its size is a lower limit. Stiff vibrations are the harmonic ones above 1300 cm⁻¹, of the atoms around the reacting bonds alone. A slab's gap and edges are those of the whole thin slab at its k-points, surface states and underside included, so they aren't the material's own. Where a molecule has no bound empty level, its LUMO is a state of its box. The dipole is the whole cell's, and is positive where its positive end is on top.", "in_order": [{"state": "the surface before the step", "is": "a minimum", "lengths_Å": {"Zn92–O106": 2.2, "Zn94–O106": 2.21, "Zn102–O106": 2.09}, "stiff_vibrations_per_cm": [3829, 3830, 3833], "bonded_neighbours_Å": {"Zn92": "O85 1.98, O83 2.05, O80 2.06, O106 2.20, O103 2.20", "Zn94": "O90 1.98, O80 2.05, O82 2.05, O105 2.20, O106 2.21", "Zn102": "O85 1.94, O90 1.94, O84 1.95, O106 2.09", "O106": "H112 0.96, Zn102 2.09, Zn92 2.20, Zn94 2.21"}, "bader_charges_e": {"Zn92": 1.34, "Zn94": 1.34, "Zn102": 1.29, "O106": -1.25}, "gap_eV": {"r²SCAN+rVV10": 1.57, "HSE06-D3(BJ)": 2.86}, "band_edges_from_the_vacuum_eV": {"r²SCAN+rVV10": {"highest_filled": -4.23, "lowest_empty": -2.67}, "HSE06-D3(BJ)": {"highest_filled": -4.99, "lowest_empty": -2.13}}, "dipole_e_Å": 0.35}, {"state": "the arriving gas", "is": "a molecule of NH₃", "lengths_Å": {"N115–H116": 1.01}, "stiff_vibrations_per_cm": [1670, 1671, 3475, 3592, 3594], "bonded_neighbours_Å": {"N115": "H118 1.01, H116 1.01, H117 1.01", "H116": "N115 1.01"}, "bader_charges_e": {"N115": -1.05, "H116": 0.35}, "homo_lumo_gap_eV": {"r²SCAN+rVV10": 6.23, "HSE06-D3(BJ)": 6.76}}, {"state": "the adsorbed complex", "is": "a minimum off the path, the lowest that was found with the gas whole, which may lie at another site", "energy_eV": -1.12, "lengths_Å": {"N115–H116": 1.01, "N115–Zn92": 2.07, "H118–O103": 1.69}, "stiff_vibrations_per_cm": [1638, 1687, 2808, 3504, 3576, 3831, 3834, 3843], "bonded_neighbours_Å": {"Zn92": "O85 1.97, O83 1.99, O80 1.99, N115 2.07", "O103": "H109 0.96, Zn97 1.95", "N115": "H117 1.01, H116 1.01, H118 1.05, Zn92 2.07", "H116": "N115 1.01", "H118": "N115 1.05"}, "bader_charges_e": {"Zn92": 1.28, "O103": -1.25, "N115": -1.17, "H116": 0.37, "H118": 0.51, "sum over the atoms from the gas": 0.09}, "gap_eV": {"r²SCAN+rVV10": 1.61, "HSE06-D3(BJ)": 2.91}, "dipole_e_Å": 0.2, "other_bonds_since_the_reactants": "Zn92–N115, Zn93–O106 and Zn99–O106 formed, and Zn92–O103, Zn93–O107 and Zn95–O103 parted"}, {"state": "the path's start", "is": "a minimum", "energy_eV": -0.83, "lengths_Å": {"H116–O106": 1.64, "Zn102–N115": 2.04, "N115–H116": 1.07, "Zn92–O106": 1.91, "Zn94–O106": 3.6, "Zn102–O106": 3.64}, "other_bonds_since_the_reactants": "Zn92–O103 parted"}, {"state": "the saddle", "is": "a saddle", "energy_eV": -0.71, "lengths_Å": {"H116–O106": 1.14, "Zn102–N115": 1.97, "N115–H116": 1.4, "Zn92–O106": 1.98, "Zn94–O106": 3.75, "Zn102–O106": 3.49}, "angles_deg": {"N115–H116–O106": 172, "Zn92–O106–H116": 103, "Zn94–O106–H116": 67, "Zn102–O106–H116": 38, "H116–N115–Zn102": 104, "O106–Zn102–N115": 45}, "imaginary_wavenumber_per_cm": 193, "stiff_vibrations_per_cm": [1375, 1562, 1732, 3438, 3470, 3548, 3773, 3825], "bonded_neighbours_Å": {"Zn92": "O106 1.98, O85 1.98, O80 1.99, O83 1.99", "Zn94": "O90 1.96, O82 1.97, O80 1.99, O105 2.11", "Zn102": "O84 1.97, O90 1.99, O85 2.00, N115 1.97", "O106": "H112 0.98, H116 1.14, Zn92 1.98", "N115": "H118 1.02, H117 1.02, Zn102 1.97", "H116": "O106 1.14"}, "bader_charges_e": {"Zn92": 1.3, "Zn94": 1.3, "Zn102": 1.25, "O106": -1.26, "N115": -1.22, "H116": 0.59}, "gap_eV": {"r²SCAN+rVV10": 1.62, "HSE06-D3(BJ)": 2.93}, "dipole_e_Å": -0.07, "other_bonds_since_the_reactants": "Zn92–O103 parted"}, {"state": "the path's end", "is": "a minimum", "energy_eV": -0.71, "lengths_Å": {"H116–O106": 1.08, "Zn102–N115": 1.96, "N115–H116": 1.51, "Zn92–O106": 2.0, "Zn94–O106": 3.78, "Zn102–O106": 3.51}, "stiff_vibrations_per_cm": [1553, 1696, 1822, 3333, 3461, 3544, 3784, 3824], "bonded_neighbours_Å": {"Zn92": "O85 1.97, O80 1.99, O83 1.99, O106 2.00", "Zn94": "O90 1.95, O82 1.97, O80 1.99, O105 2.11", "Zn102": "N115 1.96, O84 1.97, O90 2.00, O85 2.01", "O106": "H112 0.99, H116 1.08, Zn92 2.00", "N115": "H118 1.02, H117 1.02, Zn102 1.96", "H116": "O106 1.08"}, "bader_charges_e": {"Zn92": 1.3, "Zn94": 1.3, "Zn102": 1.25, "O106": -1.27, "N115": -1.23, "H116": 0.6}, "gap_eV": {"r²SCAN+rVV10": 1.62, "HSE06-D3(BJ)": 2.92}, "dipole_e_Å": -0.07, "other_bonds_since_the_reactants": "Zn92–O103 parted"}, {"state": "the surface after the step", "is": "a minimum", "lengths_Å": {"Zn102–N115": 2.03}, "stiff_vibrations_per_cm": [1547, 3454, 3541, 3824, 3831], "bonded_neighbours_Å": {"Zn92": "O85 1.99, O83 2.04, O80 2.09, N115 2.08", "Zn94": "O90 1.95, O82 1.96, O80 1.99, O105 2.15", "Zn102": "O84 1.97, O85 1.99, O90 1.99, N115 2.03", "N115": "H117 1.02, H118 1.02, Zn102 2.03, Zn92 2.08"}, "bader_charges_e": {"Zn92": 1.29, "Zn94": 1.3, "Zn102": 1.25, "N115": -1.24}, "gap_eV": {"r²SCAN+rVV10": 1.59, "HSE06-D3(BJ)": 2.88}, "band_edges_from_the_vacuum_eV": {"r²SCAN+rVV10": {"highest_filled": -4.41, "lowest_empty": -2.82}, "HSE06-D3(BJ)": {"highest_filled": -5.19, "lowest_empty": -2.31}}, "dipole_e_Å": 0.25, "other_bonds_since_the_reactants": "Zn92–N115 formed"}, {"state": "the leaving gas", "is": "a molecule of H₂O", "lengths_Å": {"H116–O106": 0.96}, "stiff_vibrations_per_cm": [1641, 3811, 3913], "bonded_neighbours_Å": {"O106": "H116 0.96, H112 0.96", "H116": "O106 0.96"}, "bader_charges_e": {"O106": -1.13, "H116": 0.57}, "homo_lumo_gap_eV": {"r²SCAN+rVV10": 7.22, "HSE06-D3(BJ)": 7.97}}]}, "structures": {"about": "Positions in Å of the reacting groups and the atoms that hold them, with the vacuum along +z. The slab is periodic in its plane, so two bonded atoms may be printed a cell apart. The minima and saddles are r²SCAN+rVV10's.", "the path's start": "O80 1.78 6.29 14.93; O82 1.83 3.08 14.90; O83 1.81 9.65 14.93; O84 -3.88 6.40 14.91; O85 -0.98 8.06 14.77; O90 -1.06 4.92 14.66; Zn92 0.87 7.99 15.56; Zn94 0.75 4.67 15.38; Zn102 -1.99 6.49 15.39; O105 -0.29 3.40 16.70; O106 0.80 7.62 17.44; H112 0.53 8.49 17.78; N115 -1.59 6.38 17.39; H116 -0.65 6.86 17.52; H117 -2.27 6.81 18.02; H118 -1.49 5.41 17.67", "the saddle": "O80 1.78 6.29 14.95; O82 1.84 3.09 14.88; O83 1.80 9.65 14.94; O84 -3.87 6.41 14.90; O85 -1.00 8.05 14.76; O90 -1.06 4.92 14.67; Zn92 0.85 7.98 15.46; Zn94 0.74 4.65 15.36; Zn102 -2.00 6.48 15.50; O105 -0.23 3.31 16.67; O106 0.61 7.78 17.42; H112 0.27 8.69 17.59; N115 -1.55 6.45 17.42; H116 -0.33 7.15 17.49; H117 -2.23 6.92 18.02; H118 -1.47 5.51 17.78", "the path's end": "O80 1.78 6.29 14.95; O82 1.84 3.09 14.88; O83 1.80 9.65 14.94; O84 -3.87 6.41 14.90; O85 -1.01 8.04 14.76; O90 -1.06 4.92 14.67; Zn92 0.85 7.98 15.44; Zn94 0.74 4.65 15.36; Zn102 -2.00 6.47 15.52; O105 -0.23 3.30 16.67; O106 0.62 7.82 17.42; H112 0.25 8.72 17.55; N115 -1.55 6.42 17.43; H116 -0.25 7.19 17.51; H117 -2.23 6.87 18.03; H118 -1.48 5.46 17.77"}, "notes_on_the_results": {"doubts": ["The old group bridged, but at the path's end N115 has no bond to Zn92 and Zn94. "]}, "run_times": ["search for the step's paths with the learned potential PET-MAD and D3(BJ) (118 atoms): 5,557 s on 16 vCPUs (AMD EPYC).", "first guesses at the step's saddles with the learned potential PET-MAD and D3(BJ) (118 atoms): 425 s on 16 vCPUs (AMD EPYC).", "searches for saddles and their ends with a learned potential, and not DFT, 3 runs (118 atoms): 10 to 307 s each on one shared H100.", "turning groups about their bonds, with no energies: 3 s on 4 vCPUs (AMD EPYC).", "relaxations with a learned potential, and not DFT, 2 runs (115 to 118 atoms): 37 to 39 s each on one shared H100.", "checks of the proposed structures with the learned potential PET-MAD and D3(BJ), 2 runs (118 atoms): 35 to 441 s each on 8 vCPUs (Intel Xeon).", "r²SCAN+rVV10 relaxation in our DFT code, with the learned potential PET-MAD choosing the steps, 12 runs (114 to 118 atoms): 30 to 387 s each on 16 vCPUs (AMD EPYC, Intel Xeon).", "r²SCAN+rVV10 single point in our DFT code, with a search for lower electronic states, 15 runs (114 to 118 atoms): 56 to 219 s each on 16 vCPUs (AMD EPYC, AMD EPYC 9755, Intel Xeon, Intel Xeon 6975P-C).", "r²SCAN+rVV10 relaxation of a molecule in our DFT code, with the learned potential PET-MAD choosing the steps, 2 runs (3 to 4 atoms): 14 to 21 s each on 8 vCPUs (AMD EPYC, Intel Xeon).", "r²SCAN+rVV10 single point of a molecule in our DFT code, with a search for lower electronic states, 2 runs (3 to 4 atoms): 18 to 21 s each on 8 vCPUs (AMD EPYC, Intel Xeon).", "r²SCAN+rVV10 search for saddles and their ends in our DFT code, with the learned potential PET-MAD choosing the steps (118 atoms): 535 s on 16 vCPUs (AMD EPYC).", "search for the lowest product with the learned potential PET-MAD and D3(BJ) (118 atoms): 426 s on 16 vCPUs (AMD EPYC).", "rev-vdW-DF2 single point of a molecule in our DFT code, with a search for lower electronic states, 2 runs (3 to 4 atoms): 10 to 18 s each on 8 vCPUs (AMD EPYC, AMD EPYC 9755).", "RPBE single point of a molecule in our DFT code, with a search for lower electronic states, 2 runs (3 to 4 atoms): 6 to 9 s each on 8 vCPUs (AMD EPYC, Intel Xeon).", "HSE06-D3(BJ) single point of a molecule in our DFT code, with a search for lower electronic states, 2 runs (3 to 4 atoms): 11 to 22 s each on 8 vCPUs (AMD EPYC, Intel Xeon).", "ωB97M-V single point of a molecule in our DFT code, with a search for lower electronic states, 2 runs (3 to 4 atoms): 31 to 60 s each on 8 vCPUs (AMD EPYC, Intel Xeon).", "rev-vdW-DF2 single point in our DFT code, with a search for lower electronic states (114 atoms): 63 s on 16 vCPUs (Intel Xeon).", "RPBE single point in our DFT code, with a search for lower electronic states (114 atoms): 35 s on 16 vCPUs (AMD EPYC).", "HSE06-D3(BJ) single point in our DFT code, with a search for lower electronic states (114 atoms): 13 s on one H100.", "ωB97M-V single point in our DFT code, with a search for lower electronic states (114 atoms): 28 s on one H100.", "rev-vdW-DF2 single points on 4 structures in our DFT code, with a search for lower electronic states (118 atoms): 183 s on 16 vCPUs (Intel Xeon 6975P-C).", "RPBE single points on 4 structures in our DFT code, with a search for lower electronic states (118 atoms): 142 s on 16 vCPUs (AMD EPYC).", "HSE06-D3(BJ) single points on 4 structures in our DFT code, with a search for lower electronic states (118 atoms): 53 s on one H100.", "ωB97M-V single points on 4 structures in our DFT code, with a search for lower electronic states (118 atoms): 84 s on one H100.", "r²SCAN+rVV10 force constants by finite differences in our DFT code, 5 runs (114 to 118 atoms): 809 to 1,541 s each on 16 vCPUs (Intel Xeon, Intel Xeon 6975P-C).", "r²SCAN+rVV10 force constants by finite differences in our DFT code, 2 runs (3 to 4 atoms): 44 to 50 s each on 8 vCPUs (AMD EPYC, AMD EPYC 9755)."]}